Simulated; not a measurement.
{"series": "Binding of H₃SiO₄⁻, to give M(III) with 2 × silicate, at a net charge of +1", "what_changes": "the element M", "about": "These values are gathered from the members' own records, and the series may have further members that aren't given here. A pair of members is compared in the methods that have both. The methods disagree on it if two put it in opposite orders, each by more than any stated margin, and it's otherwise too close to tell if one is within that margin. Signs are counted likewise. A percentage is null where the mean size is within the margin. Agreement between methods doesn't show that they're right.", "quantities": [{"quantity": "log₁₀ K of binding, with 12 outer waters", "methods_and_checks": ["Single points in def2-TZVPD and SMD water, with any CCSD(T) in a local approximation (DLPNO) and near its basis limit, on B3LYP-D4's structures and vibrations of the lowest forms that a learned potential proposed, at 25 °C. Any CCSD(T) has ωB97M-V's outer waters. All methods share their arrangements, which scatter by about 6 kJ/mol a solute, so small differences between members may be chance. Against 553 binding constants that were measured, or follow from measured constants, ωB97M-V's values with 12 outer waters were 2.5 powers of ten off on average (50% of their mean size), with a mean error of +1.8. The other methods' average misses were: PBE0-D3(BJ) 3.3, r²SCAN-D4 2.9, CCSD(T) 2.5 (on 131). Between like-charged cases that differ only in the ion or the ligand, the 2741 changes were off by 67% of their measured mean size, and 92% of the 1754 of a power of ten or more had the right sign. Within one oxidation state, the 2708 changes were off by 67% of their measured mean size, and 92% of the 1736 of a power of ten or more had the right sign. The check of ωB97M-V, whose marks were 2 powers of ten, 50% and 85%, was missed."], "members": [{"member": "Al", "note": "[Al(H₃SiO₄)(H₂O)₅]²⁺ + H₃SiO₄⁻ ⇌ [Al(H₃SiO₄)₂(H₂O)₄]⁺ + H₂O.", "ωB97M-V": 4.5, "PBE0-D3(BJ)": 4.4, "r²SCAN-D4": 3.5, "CCSD(T)": 4.8}, {"member": "Sc", "note": "[Sc(H₃SiO₄)(H₂O)₅]²⁺ + H₃SiO₄⁻ ⇌ [Sc(H₃SiO₄)₂(H₂O)₄]⁺ + H₂O.", "ωB97M-V": 7.7, "PBE0-D3(BJ)": 7.8, "r²SCAN-D4": 7.1}, {"member": "Cr", "note": "[Cr(H₃SiO₄)(H₂O)₅]²⁺ + H₃SiO₄⁻ ⇌ [Cr(H₃SiO₄)₂(H₂O)₄]⁺ + H₂O.", "ωB97M-V": 6.4, "PBE0-D3(BJ)": 5.7, "r²SCAN-D4": 5.1}, {"member": "Fe", "note": "[Fe(H₃SiO₄)(H₂O)₅]²⁺ + H₃SiO₄⁻ ⇌ [Fe(H₃SiO₄)₂(H₂O)₄]⁺ + H₂O.", "ωB97M-V": 5.1, "PBE0-D3(BJ)": 4.6, "r²SCAN-D4": 4.3}, {"member": "Co", "note": "[Co(H₃SiO₄)(H₂O)₅]²⁺ + H₃SiO₄⁻ ⇌ [Co(H₃SiO₄)₂(H₂O)₄]⁺ + H₂O.", "ωB97M-V": 5.9, "PBE0-D3(BJ)": 4.9, "r²SCAN-D4": 4.8}, {"member": "Ga", "note": "[Ga(H₃SiO₄)(H₂O)₅]²⁺ + H₃SiO₄⁻ ⇌ [Ga(H₃SiO₄)₂(H₂O)₄]⁺ + H₂O.", "ωB97M-V": 5.7, "PBE0-D3(BJ)": 5.0, "r²SCAN-D4": 4.2}, {"member": "Y", "note": "[Y(H₃SiO₄)(H₂O)₇]²⁺ + H₃SiO₄⁻ ⇌ [Y(H₃SiO₄)₂(H₂O)₆]⁺ + H₂O.", "ωB97M-V": 6.6, "PBE0-D3(BJ)": 4.9, "r²SCAN-D4": 5.1}, {"member": "In", "note": "[In(H₃SiO₄)(H₂O)₅]²⁺ + H₃SiO₄⁻ ⇌ [In(H₃SiO₄)₂(H₂O)₅]⁺.", "ωB97M-V": 5.6, "PBE0-D3(BJ)": 2.5, "r²SCAN-D4": 3.5}, {"member": "La", "note": "[La(H₃SiO₄)(H₂O)₇]²⁺ + H₃SiO₄⁻ ⇌ [La(H₃SiO₄)₂(H₂O)₆]⁺ + H₂O.", "ωB97M-V": 1.6, "PBE0-D3(BJ)": 1.1, "r²SCAN-D4": 0.7}, {"member": "Ce", "note": "[Ce(H₃SiO₄)(H₂O)₇]²⁺ + H₃SiO₄⁻ ⇌ [Ce(H₃SiO₄)₂(H₂O)₆]⁺ + H₂O.", "ωB97M-V": 4.0, "PBE0-D3(BJ)": 2.9, "r²SCAN-D4": 3.3}, {"member": "Bi", "note": "[Bi(H₃SiO₄)(H₂O)₇]²⁺ + H₃SiO₄⁻ ⇌ [Bi(H₃SiO₄)₂(H₂O)₃]⁺ + 4 H₂O. Its record lists a doubt.", "ωB97M-V": 10.2, "PBE0-D3(BJ)": 11.3, "r²SCAN-D4": 8.5}], "agreement": {"margin": 0.5, "all methods": {"on_each_member's_sign": {"agree": 11, "disagree": 0}, "on_each_pair's_order": {"agree": 38, "disagree": 1, "too_close_to_tell": 16}}, "PBE0-D3(BJ) against ωB97M-V": {"on_each_member's_sign": {"agree": 11, "disagree": 0}, "on_each_pair's_order": {"agree": 38, "disagree": 1, "too_close_to_tell": 16}, "mean_difference": -0.745, "mean_absolute_difference_as_percent_of_the_mean_size": 16.7, "mean_absolute_difference_in_changes_between_members_as_percent_of_their_mean_size": 48.4}, "r²SCAN-D4 against ωB97M-V": {"on_each_member's_sign": {"agree": 11, "disagree": 0}, "on_each_pair's_order": {"agree": 43, "disagree": 0, "too_close_to_tell": 12}, "mean_difference": -1.2, "mean_absolute_difference_as_percent_of_the_mean_size": 20.9, "mean_absolute_difference_in_changes_between_members_as_percent_of_their_mean_size": 22.5}}}, {"quantity": "log₁₀ K of binding, with no outer waters", "methods_and_checks": ["Single points in def2-TZVPD and SMD water, with any CCSD(T) in a local approximation (DLPNO) and near its basis limit, on B3LYP-D4's structures and vibrations of the lowest forms that a learned potential proposed, at 25 °C. Each species' form was chosen by ωB97M-V, allowing for outer waters, and so needn't be its lowest without them, or in another method. Against 553 binding constants that were measured, or follow from measured constants, ωB97M-V's values with no outer waters were 9.3 powers of ten off on average (185% of their mean size), with a mean error of +9.3. The other methods' average misses were: PBE0-D3(BJ) 10.0, r²SCAN-D4 10.1, LC-ωPBE-D3(BJ) 10.4, CCSD(T) 9.1 (on 188). Between like-charged cases that differ only in the ion or the ligand, the 2741 changes were off by 121% of their measured mean size, and 93% of the 1754 of a power of ten or more had the right sign. Within one oxidation state, the 2708 changes were off by 120% of their measured mean size, and 93% of the 1736 of a power of ten or more had the right sign. The check of ωB97M-V, whose marks were 2 powers of ten, 50% and 85%, was missed."], "members": [{"member": "Al", "note": "[Al(H₃SiO₄)(H₂O)₅]²⁺ + H₃SiO₄⁻ ⇌ [Al(H₃SiO₄)₂(H₂O)₄]⁺ + H₂O.", "ωB97M-V": 16.9, "PBE0-D3(BJ)": 17.4, "r²SCAN-D4": 17.2, "LC-ωPBE-D3(BJ)": 17.3, "CCSD(T)": 17.2}, {"member": "Sc", "note": "[Sc(H₃SiO₄)(H₂O)₅]²⁺ + H₃SiO₄⁻ ⇌ [Sc(H₃SiO₄)₂(H₂O)₄]⁺ + H₂O.", "ωB97M-V": 15.2, "PBE0-D3(BJ)": 15.9, "r²SCAN-D4": 16.0, "LC-ωPBE-D3(BJ)": 15.7}, {"member": "Cr", "note": "[Cr(H₃SiO₄)(H₂O)₅]²⁺ + H₃SiO₄⁻ ⇌ [Cr(H₃SiO₄)₂(H₂O)₄]⁺ + H₂O.", "ωB97M-V": 18.1, "PBE0-D3(BJ)": 18.9, "r²SCAN-D4": 18.9, "LC-ωPBE-D3(BJ)": 18.7}, {"member": "Fe", "note": "[Fe(H₃SiO₄)(H₂O)₅]²⁺ + H₃SiO₄⁻ ⇌ [Fe(H₃SiO₄)₂(H₂O)₄]⁺ + H₂O.", "ωB97M-V": 17.1, "PBE0-D3(BJ)": 17.8, "r²SCAN-D4": 18.2, "LC-ωPBE-D3(BJ)": 17.7}, {"member": "Co", "note": "[Co(H₃SiO₄)(H₂O)₅]²⁺ + H₃SiO₄⁻ ⇌ [Co(H₃SiO₄)₂(H₂O)₄]⁺ + H₂O.", "ωB97M-V": 17.1, "PBE0-D3(BJ)": 17.2, "r²SCAN-D4": 17.4, "LC-ωPBE-D3(BJ)": 17.6}, {"member": "Ga", "note": "[Ga(H₃SiO₄)(H₂O)₅]²⁺ + H₃SiO₄⁻ ⇌ [Ga(H₃SiO₄)₂(H₂O)₄]⁺ + H₂O.", "ωB97M-V": 16.7, "PBE0-D3(BJ)": 17.2, "r²SCAN-D4": 17.2, "LC-ωPBE-D3(BJ)": 17.0}, {"member": "Y", "note": "[Y(H₃SiO₄)(H₂O)₇]²⁺ + H₃SiO₄⁻ ⇌ [Y(H₃SiO₄)₂(H₂O)₆]⁺ + H₂O.", "ωB97M-V": 9.7, "PBE0-D3(BJ)": 10.2, "r²SCAN-D4": 10.4, "LC-ωPBE-D3(BJ)": 10.1}, {"member": "In", "note": "[In(H₃SiO₄)(H₂O)₅]²⁺ + H₃SiO₄⁻ ⇌ [In(H₃SiO₄)₂(H₂O)₅]⁺.", "ωB97M-V": 10.8, "PBE0-D3(BJ)": 10.2, "r²SCAN-D4": 11.6, "LC-ωPBE-D3(BJ)": 9.7}, {"member": "La", "note": "[La(H₃SiO₄)(H₂O)₇]²⁺ + H₃SiO₄⁻ ⇌ [La(H₃SiO₄)₂(H₂O)₆]⁺ + H₂O.", "ωB97M-V": 8.0, "PBE0-D3(BJ)": 8.7, "r²SCAN-D4": 9.0, "LC-ωPBE-D3(BJ)": 8.5}, {"member": "Ce", "note": "[Ce(H₃SiO₄)(H₂O)₇]²⁺ + H₃SiO₄⁻ ⇌ [Ce(H₃SiO₄)₂(H₂O)₆]⁺ + H₂O.", "ωB97M-V": 8.9, "PBE0-D3(BJ)": 10.2, "r²SCAN-D4": 10.1, "LC-ωPBE-D3(BJ)": 9.5}, {"member": "Bi", "note": "[Bi(H₃SiO₄)(H₂O)₇]²⁺ + H₃SiO₄⁻ ⇌ [Bi(H₃SiO₄)₂(H₂O)₃]⁺ + 4 H₂O. Its record lists a doubt.", "ωB97M-V": 18.4, "PBE0-D3(BJ)": 19.0, "r²SCAN-D4": 17.2, "LC-ωPBE-D3(BJ)": 20.7}], "agreement": {"margin": 0.5, "all methods": {"on_each_member's_sign": {"agree": 11, "disagree": 0}, "on_each_pair's_order": {"agree": 41, "disagree": 2, "too_close_to_tell": 12}}, "PBE0-D3(BJ) against ωB97M-V": {"on_each_member's_sign": {"agree": 11, "disagree": 0}, "on_each_pair's_order": {"agree": 45, "disagree": 0, "too_close_to_tell": 10}, "mean_difference": 0.527, "mean_absolute_difference_as_percent_of_the_mean_size": 4.5, "mean_absolute_difference_in_changes_between_members_as_percent_of_their_mean_size": 10.8}, "r²SCAN-D4 against ωB97M-V": {"on_each_member's_sign": {"agree": 11, "disagree": 0}, "on_each_pair's_order": {"agree": 43, "disagree": 1, "too_close_to_tell": 11}, "mean_difference": 0.573, "mean_absolute_difference_as_percent_of_the_mean_size": 5.5, "mean_absolute_difference_in_changes_between_members_as_percent_of_their_mean_size": 14.4}, "LC-ωPBE-D3(BJ) against ωB97M-V": {"on_each_member's_sign": {"agree": 11, "disagree": 0}, "on_each_pair's_order": {"agree": 46, "disagree": 0, "too_close_to_tell": 9}, "mean_difference": 0.509, "mean_absolute_difference_as_percent_of_the_mean_size": 5.0, "mean_absolute_difference_in_changes_between_members_as_percent_of_their_mean_size": 15.3}}}, {"quantity": "the product's shortest bond from the centre to that ligand, in Å", "methods_and_checks": ["B3LYP-D4 in C-PCM water, with no outer waters. Each species' form was chosen by ωB97M-V, allowing for outer waters, and so needn't be its lowest without them, or in another method."], "members": [{"member": "Al", "note": "In [Al(H₃SiO₄)₂(H₂O)₄]⁺.", "B3LYP-D4": 1.8}, {"member": "Sc", "note": "In [Sc(H₃SiO₄)₂(H₂O)₄]⁺.", "B3LYP-D4": 1.967}, {"member": "Cr", "note": "In [Cr(H₃SiO₄)₂(H₂O)₄]⁺.", "B3LYP-D4": 1.891}, {"member": "Fe", "note": "In [Fe(H₃SiO₄)₂(H₂O)₄]⁺.", "B3LYP-D4": 1.873}, {"member": "Co", "note": "In [Co(H₃SiO₄)₂(H₂O)₄]⁺.", "B3LYP-D4": 1.864}, {"member": "Ga", "note": "In [Ga(H₃SiO₄)₂(H₂O)₄]⁺.", "B3LYP-D4": 1.882}, {"member": "Y", "note": "In [Y(H₃SiO₄)₂(H₂O)₆]⁺.", "B3LYP-D4": 2.21}, {"member": "In", "note": "In [In(H₃SiO₄)₂(H₂O)₅]⁺.", "B3LYP-D4": 2.056}, {"member": "La", "note": "In [La(H₃SiO₄)₂(H₂O)₆]⁺.", "B3LYP-D4": 2.42}, {"member": "Ce", "note": "In [Ce(H₃SiO₄)₂(H₂O)₆]⁺.", "B3LYP-D4": 2.314}, {"member": "Bi", "note": "In [Bi(H₃SiO₄)₂(H₂O)₃]⁺.", "B3LYP-D4": 2.126}]}]}